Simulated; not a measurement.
{"formula": "Ca5Pd6P6", "space_group": "Pmma", "property": "relaxed structure and formation energy", "method": {"name": "r²SCAN", "program": "dft", "known_error": "On compounds other than oxides and halides in our tests, it missed measured formation enthalpies by 0.06 eV per atom and volumes by 1.6% on average. Its competing phases and elements may have used any of our builds. Put on one zero, their energies agreed within 0.13 meV per atom in nine of ten, but about one magnetic run in fifty ended in another state."}, "notes": ["A learned potential took the relaxation's first steps, and DFT finished it. No distortion of lower symmetry was looked for, except any that an order of spins or orbitals brings, so the crystal may be unstable against one.", "The hull is built from a list of measured and predicted phases of these elements, in the same method. Most of those were relaxed by a learned potential and then loosely by DFT, which in a few left the potential's cell as it was.", "In our tests the cohesive energies of 22 transition metals missed by 0.4 eV per atom on average, and a compound carries its elements' errors in proportion.", "The states at the Fermi level are averaged over about 0.1 eV.", "A label such as Ca1 counts that element's sites, in the structure's order.", "The formation energy is relative to fcc Ca, fcc Pd (ferromagnetic in r²SCAN, unlike the real metal; the moments lower that metal by about 10 meV per Pd atom) and black P (measured enthalpies usually start from red P or else from white P, which lies higher).", "Our list of phases has no other structure of this formula, so none was compared."], "structure": {"cell": {"a": 8.209, "b": 4.085, "c": 19.091}, "sites": [["Ca", "2a", 0, 0, 0], ["Ca", "4i", 0.0011, 0, 0.3702], ["Ca", "4j", 0.0075, 0.5, 0.1821], ["Pd", "2d", 0, 0.5, 0.5], ["Pd", "2e", 0.25, 0, 0.1211], ["Pd", "2e", 0.25, 0, 0.5012], ["Pd", "2f", 0.25, 0.5, 0.3064], ["Pd", "2f", 0.25, 0.5, 0.6987], ["Pd", "2f", 0.25, 0.5, 0.9328], ["P", "2e", 0.25, 0, 0.2455], ["P", "2e", 0.25, 0, 0.7577], ["P", "2e", 0.25, 0, 0.8736], ["P", "2f", 0.25, 0.5, 0.0582], ["P", "2f", 0.25, 0.5, 0.4278], ["P", "2f", 0.25, 0.5, 0.5753]], "relaxed_in": "r²SCAN", "before_relaxation": {"source": "a calculated one from the Materials Project", "space_group": "Pmma", "cell": {"a": 8.23, "b": 4.087, "c": 19.088}, "sites": [["Ca", "2a", 0, 0, 0], ["Ca", "4i", 0.0017, 0, 0.3703], ["Ca", "4j", 0.0083, 0.5, 0.1823], ["Pd", "2d", 0, 0.5, 0.5], ["Pd", "2e", 0.25, 0, 0.1206], ["Pd", "2e", 0.25, 0, 0.5013], ["Pd", "2f", 0.25, 0.5, 0.3065], ["Pd", "2f", 0.25, 0.5, 0.6986], ["Pd", "2f", 0.25, 0.5, 0.9325], ["P", "2e", 0.25, 0, 0.2454], ["P", "2e", 0.25, 0, 0.7577], ["P", "2e", 0.25, 0, 0.8732], ["P", "2f", 0.25, 0.5, 0.0579], ["P", "2f", 0.25, 0.5, 0.4282], ["P", "2f", 0.25, 0.5, 0.5753]]}}, "values": {"formation_energy_eV_per_atom": -1.084, "energy_above_hull_meV_per_atom": 1, "cohesive_energy_eV_per_atom": 4.34, "band_gap_eV": 0.0, "states_at_fermi_level_per_eV_per_atom": 0.34, "unenhanced_sommerfeld_coefficient_mJ_per_K2_per_mol_of_atoms": 0.8, "density_g_per_cm3": 5.32, "volume_Å3_per_atom": 18.83, "magnetic_order": "none", "dimensions_of_bonding": 3, "is_polar": false, "nearest_neighbours_Å": {"P–P": 2.21, "Pd–P": 2.32, "Ca–Pd": 3.05, "Ca–P": 3.08}, "neighbours": {"Ca1": "6 Pd (2 at 3.09 and 4 at 3.17 Å) and 6 P (4 at 3.10 and 2 at 3.17 Å) [CaP₆ octahedron, angles 81 to 99°]", "Ca2": "6 P at 3.08 to 3.20 Å and 8 Pd at 3.14 to 3.23 Å [CaP₆ trigonal prism]", "Ca3": "5 Pd at 3.05 to 3.11 Å and 7 P at 3.09 to 3.16 Å", "Pd1 and Pd3": "4 P at 2.47 to 2.51 Å, 4 Pd at 2.90 Å and 4 Ca at 3.21 to 3.23 Å", "Pd2 and Pd6": "3 P at 2.33 to 2.39 Å and 6 Ca at 3.05 to 3.17 Å [PdP₃ trigonal plane]", "Pd4 and Pd5": "3 P at 2.32 to 2.35 Å and 6 Ca at 3.10 to 3.19 Å [PdP₃ trigonal plane]", "P1 and P4": "3 Pd at 2.35 to 2.39 Å and 6 Ca at 3.09 to 3.14 Å", "P2 and P3": "1 P at 2.21 Å, 2 Pd at 2.33 Å and 6 Ca at 3.13 to 3.20 Å", "P5 and P6": "5 Pd at 2.32 to 2.51 Å and 4 Ca at 3.08 to 3.09 Å"}, "shortest_distances_of_other_pairs_Å": {"Ca–Ca": 3.98}, "lowest_mixture_of_other_formulas": [{"formula": "Ca3Pd4P4", "space_group": "Pmmm", "share_of_atoms": 0.647, "formation_energy_eV_per_atom": -1.058, "structure_is_from": "OQMD"}, {"formula": "CaPdP", "space_group": "Pmc2_1", "share_of_atoms": 0.353, "formation_energy_eV_per_atom": -1.133, "structure_is_by_analogy": true}], "energy_above_that_mixture_meV_per_atom": 1}, "notes_on_the_results": {"notes": ["Through its 6 P, Ca1 shares faces with 2 Ca, edges with 6 Ca and 6 Pd, and corners with 12 Ca (Ca–P–Ca 134 to 138°) and 4 Pd. Through its 6 P, Ca2 shares faces with 2 Ca, edges with 4 Ca and 8 Pd, and corners with 8 Ca (Ca–P–Ca 135 to 141°) and 9 Pd. Through its 7 P, Ca3 shares faces with 4 Ca, edges with 6 Ca and 5 Pd, and corners with 10 Ca and 7 Pd. Through its 3 to 4 P, each Pd shares edges with 4 to 6 Ca and 0 to 6 Pd, and corners with 4 to 8 Ca and 4 to 8 Pd (Pd–P–Pd 119 to 125°).", "The relaxed crystal is itself among the listed phases, one from the Materials Project, and the Materials Project or the COD lists a sample in its space group.", "No lower state came from starting with parallel or opposed spins."]}, "run_times": {"relaxation_and_ground_state": ["The learned potential PET-MAD, first guess at the structure, which DFT may not use (34 atoms): 11 s on 4 vCPUs (Intel Xeon).", "r²SCAN single point, 17 runs: from 17 s (34 atoms, 56 k-points, light settings) to 2.4 min (68 atoms, 36 k-points, spin-polarised, light settings) on 16 vCPUs (AMD EPYC), summing to 13 min.", "r²SCAN relaxation, 2 runs (34 atoms): 36 s (64 k-points, 5 steps) and 59 s (144 k-points, 4 steps) on 16 vCPUs (AMD EPYC).", "r²SCAN single point with band energies (34 atoms, 80 k-points, bands at 102 k-points): 68 s on 16 vCPUs (AMD EPYC).", "Together these used 4.2 vCPU-hours."]}}